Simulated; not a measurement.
{"formula": "PbIn2I2Cl2", "space_group": "C2/m", "property": "refractive index and optical absorption", "method": {"name": "r²SCAN+rVV10 by independent particles, moved to HSE06's gap, without excitons, local fields, phonons or spin–orbit coupling", "program": "dft", "known_error": "In our tests on 54 crystals with direct gaps over 1.2 eV, it missed the refractive index measured below the gap by 3% on average, while Abbe numbers were about a quarter too high, and absorption near the edge was often only half the measured."}, "notes": ["Local fields would lower the index and the absorption most for light polarised perpendicular to its layers. In our tests on four layered semiconductors, that index less the one within the layers was 0.2 to 0.6 too high, so a large birefringence may be half the real one, and a small one many times too small or of the wrong sign. If p, d or f levels of Pb and I form a band edge, spin–orbit coupling mixes them, which can brighten a weak or forbidden transition, though not one that parity forbids, and can shrink the spread between polarisations.", "The onsets share the error of HSE06's gap. In our tests on ten halides of Tl or Pb, HSE06 without spin–orbit coupling missed the measured gap by 0.3 eV on average, either way.", "In our tests on five halides of Tl or Pb, HSE06's gap with the coupling was 0.4 to 1.0 eV narrower than the measured one.", "Coordinates of k are in the reciprocal axes of the conventional cell.", "The remaining notes are on the crystal's structure and ground state.", "Without spin–orbit coupling, the gap in r²SCAN+rVV10 of a compound of Pb, Bi or Po can be far wider than the real one, as it is in PbTe and Bi₂Te₃.", "With spin–orbit coupling a gap in r²SCAN+rVV10 is usually too narrow, so it needn't be nearer the real one than the gap without."], "caution": "Some of these results are doubtful; see the notes after them.", "structure": {"cell": {"a": 15.828, "b": 4.358, "c": 7.55, "beta": 110.89}, "sites": [["Pb", "2a", 0, 0, 0], ["In", "4i", 0.1271, 0, 0.5761], ["I", "4i", 0.2139, 0, 0.2216], ["Cl", "4i", 0.4884, 0, 0.2442]], "relaxed_in": "r²SCAN+rVV10", "starting_structure": "a calculated one from the Alexandria database"}, "values": {"refractive_index_at_long_wavelengths": 2.48, "electronic_permittivity": 6.16, "refractive_index_at_589_nm": 2.83, "refractive_index_at_589_nm_by_polarisation": {"along b": 2.58, "at 6° from c": 2.62, "nearly perpendicular to the bc plane": 3.24}, "birefringence_at_long_wavelengths": 0.387, "birefringence_at_589_nm": 0.668, "abbe_number": null, "onset_of_direct_absorption_at_1_per_μm_eV": 2.03, "onset_above_band_gap_eV": 0.15, "onset_of_direct_absorption_at_10_per_μm_eV": 3.02, "direct_absorption_at_589_nm_per_μm": 1.6, "efficiency_of_an_ideal_solar_cell_0.5_μm_thick_by_direct_absorption_percent": 19.7}, "ground_state": {"method": "r²SCAN+rVV10", "program": "dft", "energy_above_hull_meV_per_atom": 72, "magnetic_order": "none"}, "notes_on_the_results": {"notes": ["Every transition is moved up by 0.31 eV, which makes the least direct gap 1.97 eV, as in HSE06. The band gap in HSE06 is 1.88 eV, and without phonons nothing is absorbed between the two.", "The transition across r²SCAN+rVV10's least direct gap, at a point near k = (0.25, 0, 0.22), is weak: its Kane energy 2|p|²/m is 0.88 eV, as a mean over polarisations. The first transition at that point whose mean Kane energy is 1 eV or more lies 1.12 eV higher.", "Some polarisation reaches 1 per μm at 1.98 eV, and at 2.71 eV all of them do, a spread of 0.73 eV. The first polarisation lies along a and the last along b, 90° apart.", "Up to 9 eV, the mean ε₂, smoothed by 0.1 eV, has peaks of 7.5 at 3.3 eV, 9.3 at 4.5 eV and 8.5 at 5.3 eV.", "Light of 589 nm lies above the direct gap, so the index there is the real part of a complex one, which we haven't tested and which can change fast with the wavelength. The mean index rises by 0.2198 from 656 to 486 nm, for an Abbe number of 8.3, which doesn't count, since the crystal absorbs at or near those wavelengths.", "Sunlight (AM1.5G) offers 17.5 mA/cm² above the band gap of 1.88 eV, of which a film 500 nm thick on a mirror, with no reflection at its front, absorbs 13.6 by direct transitions. With only the radiative loss of a perfect absorber with that gap, a film's efficiency would be 19.7%.", "Spin–orbit coupling, which is left out, narrows the least direct gap by 0.26 eV, and may move the onsets by as much. The absorption at 589 nm could then be much stronger."]}, "run_times": {"this_property": ["HSE06 single point with band energies (7 atoms, 48 k-points, bands at 9 k-points): 22 s on 16 vCPUs (Intel Xeon).", "r²SCAN+rVV10 single point with independent-particle optics (7 atoms, 80 k-points, 86 bands, k·p interpolation between the k-points): 1.8 min on 4 vCPUs (Intel Xeon).", "r²SCAN+rVV10 single point with independent-particle optics (7 atoms, 80 k-points, 1 k-point for the optics, 15 empty bands): 29 s on 4 vCPUs (Intel Xeon).", "Together these used 15 vCPU-minutes."]}}